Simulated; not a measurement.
{"formula": "Ag2GeTeS2", "space_group": "Imm2", "property": "large polarons", "method": {"name": "r²SCAN+rVV10, by Fröhlich's model and Feynman's solution of it, from the band masses, the Born charges and the vibrations at Γ, with the response to a field in r²SCAN", "program": "dft", "known_error": "In our tests on six simple semiconductors and halides, the electrons' coupling lay within 20% of the value that follows from measurements in five (listed by Devreese, arXiv:cond-mat/0004497) and was half of it in CuCl (whose measured phonon we took from memory), and holes, edges of d or f bands and compounds of Pb, Bi or Po weren't tested."}, "notes": ["Spin–orbit coupling is left out. Where an edge is made of the levels of Te, other than s levels, it can change that carrier's mass severalfold, and the other values change with the mass.", "Masses are in electron masses, at the polar phonons' energy from each band edge, and α is the Fröhlich coupling. The model leaves out short-range forces, which can trap a carrier whatever its α.", "The remaining notes are on the crystal's structure and ground state.", "The ground state's two gaps alone don't show whether spin–orbit coupling has inverted the bands.", "r²SCAN+rVV10 puts Cu's and Ag's filled d levels too high, so such a compound's gap is typically 0.6 to 1.1 eV too narrow, and can close."], "caution": "Some of these results are doubtful; see the notes after them.", "structure": {"cell": {"a": 4.113, "b": 11.938, "c": 6.065}, "sites": [["Ag", "4d", 0, 0.3204, 0], ["Ge", "2a", 0, 0, 0.0779], ["Te", "2b", 0, 0.5, 0.3006], ["S", "4d", 0, 0.1577, 0.2643]], "relaxed_in": "r²SCAN+rVV10", "starting_structure": "a calculated one, made by putting other elements into a structure from the Materials Project or the Crystallography Open Database and relaxing it with the learned potential PET-OMat"}, "values": {"electron_frohlich_coupling": 0.231, "electron_polaron_binding_meV": 5.1, "electron_polaron_mass_m_e": 0.11, "hole_frohlich_coupling": 0.451, "hole_polaron_binding_meV": 9.6, "hole_polaron_mass_m_e": 0.29, "mean_longitudinal_polar_phonon_meV": 23}, "ground_state": {"method": "r²SCAN+rVV10", "program": "dft", "energy_above_hull_meV_per_atom": 37, "magnetic_order": "none"}, "notes_on_the_results": {"notes": ["ε∞ is 9.28 and ε₀ is 12.2, and 1/ε∞ − 1/ε₀, as a mean over directions, is 0.0260. The longitudinal polar modes that screen most lie between 6 and 51 meV. One mean stands for them only roughly.", "Electrons, at Γ: the conductivity mass is 0.11, and α uses ⟨√m⟩² = 0.11. Summed over the polar modes, α is 0.23, and with a mean phonon of 22 meV the length √(ħ/2mω) is 39.6 Å. The polaron is bound by 5.1 meV, and its mass is 0.11. By direction and band, the masses run from about 0.059 to 0.21 or more, so one mass stands for them only roughly.", "Holes, at Γ: the conductivity mass is 0.26, and α uses ⟨√m⟩² = 0.37. Summed over the polar modes, α is 0.45, and with a mean phonon of 21 meV the length √(ħ/2mω) is 22.2 Å. The polaron is bound by 9.6 meV, and its mass is 0.29. With the band's anisotropy, the coupling adds to the polaron's mass, to first order, as α = 0.73 would in a round band. By direction and band, the masses run from about 0.072 to 4.2 or more, so one mass stands for them only roughly.", "Each band within 0.12 eV of an edge is calculated out to 0.4 Å⁻¹ from it, and interpolated smoothly between the calculated directions. The conductivity mass is from the carriers' mean squared speed in those bands, by Boltzmann's weights. Their kT is set to two fifths of the phonons' energy, so that a parabolic band's current would be carried at that energy.", "For the coupling and the range of masses, a band is taken as a parabola in each direction, which understates α and the polaron's mass where it flattens further out. Where it doesn't reach the phonons' energy, the parabola is fitted where it comes nearest to that, and is rough. In the coupling, a split-off band counts by its Boltzmann factor at 300 K, or is left out if it's over 0.04 eV away and flat in some direction. A polaron's mass is the conductivity mass times the factor that Feynman's whole solution gives for the ellipsoid that best fits its band.", "With so narrow a calculated gap, ε∞ and a light band's mass can be far off, and the polarons' values with them.", "Spin–orbit coupling may invert the bands, and these values, which leave it out, could then be far off."]}, "run_times": {"this_property": ["r²SCAN+rVV10 finite-difference Γ-point phonons with their ground state (6 atoms, 240 k-points): 54 s on 16 vCPUs (AMD EPYC).", "r²SCAN DFPT permittivity and Born charges with their ground state (6 atoms, 240 k-points, further k-points of its own for the field's response): 43 s on 16 vCPUs (AMD EPYC).", "r²SCAN+rVV10 single point with band energies, 3 runs (6 atoms, 144 k-points): from 7 s (bands at 7 k-points) to 10 s (bands at 56 k-points) on 4 vCPUs (AMD EPYC), summing to 24 s.", "Together these used 27 vCPU-minutes."]}}